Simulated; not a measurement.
{"formula": "Sr3Al2Sb4", "space_group": "C2/m", "property": "Bader charges", "method": {"name": "r²SCAN+rVV10, with Bader's analysis of the density", "program": "our DFT code", "known_error": "In our tests on over 100 crystals, our DFT code's and VASP's mean charges of an element differed by 0.01 e in the median, and by about 0.3 e at most, in perchlorates, where our DFT code's match a calculation with all the electrons."}, "notes": ["Sites are numbered by element in the order of the structure's list, and are given only where an element's atoms differ by 0.05 e or more.", "A Bader charge is not an oxidation state: in a salt it's usually smaller, and in an alloy it also counts how the atoms share the space.", "Our own script averages the atoms' charges, and gives any maximum of the density on a bond between two like atoms of a non-metal or metalloid to those atoms.", "Electrons between the atoms, as in an electride, count as an atom's unless the density has a maximum there.", "The values leave out spin–orbit coupling."], "caution": "The crystal's structure or ground state is in some doubt; see the notes after the results.", "values": {"mean_charges_e": {"Sr": 1.42, "Al": 1.6, "Sb": -1.86}, "charges_of_unlike_sites_e": {"Sb1": -1.89, "Sb2": -1.83}, "mean_basin_volumes_Å3": {"Sr": 21.4, "Al": 11.7, "Sb": 49.3}}, "structure": {"cell": {"a": 14.994, "b": 4.456, "c": 10.414, "beta": 125.09}, "sites": [["Sr", "2a", 0, 0, 0], ["Sr", "4i", 0.378, 0, 0.2632], ["Al", "4i", 0.3142, 0, 0.6544], ["Sb", "4i", 0.0992, 0, 0.4017], ["Sb", "4i", 0.3136, 0, 0.9035]], "relaxed_in": "r²SCAN+rVV10", "starting_structure": "a calculated one from the Alexandria database"}, "ground_state": {"method": "r²SCAN+rVV10", "program": "our DFT code", "energy_above_hull_meV_per_atom": 61, "magnetic_order": "none"}, "notes_on_the_results": {"notes": ["The remaining notes are on the crystal's structure and ground state.", "The crystal lies 61 meV per atom above another structure of this formula, one built by analogy with a form of Sr₃Al₂As₄, in space group C2/c.", "The ground state's bands, in r²SCAN+rVV10, touch or overlap only slightly, and that functional can close a real gap."]}, "run_times": {"this_property": ["Our DFT code, r²SCAN+rVV10 single point with Bader charges (9 atoms, 375 k-points): 26 s on 16 vCPUs (Intel Xeon)."]}}